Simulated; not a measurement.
{"formula": "Cs2ScF5", "space_group": "P4/mmm", "property": "effective masses", "method": {"name": "r²SCAN without spin–orbit coupling or phonons, as the bare bands' conductivity masses, averaged over each edge's carriers at 300 K", "program": "The DFT code and BoltzTraP2 26.3.1"}, "notes": ["A carrier's mass is the harmonic mean over directions.", "The distance to the next band is the least at one k-point, among the states within 0.1 eV of the edge.", "A density-of-states mass gives the effective density of states at 300 K, and can lie under the conductivity mass where a band isn't parabolic.", "The remaining notes are on the crystal's structure and ground state.", "The gap of a halide in r²SCAN is typically 25 to 35% too narrow, by our tests."], "caution": "Some of these results are doubtful; see the notes after them.", "structure": {"cell": {"a": 6.68, "c": 4.124}, "sites": [["Cs", "2e", 0, 0.5, 0.5], ["Sc", "1a", 0, 0, 0], ["F", "1b", 0, 0, 0.5], ["F", "4j", 0.2112, 0.2112, 0]], "relaxed_in": "r²SCAN", "starting_structure": "a calculated one, made by putting other elements into a structure from the Materials Project or the Crystallography Open Database and relaxing it with the learned potential PET-OMat"}, "values": {"electron_mass_mₑ": 4.4, "electron_masses_by_direction_mₑ": {"in the ab plane": 28, "along c": 1.6}, "electron_density_of_states_mass_mₑ": 9.3, "effective_density_of_conduction_states_at_300_K_per_cm3": 7.1e+20, "conduction_bottom_at": "Γ", "distance_to_the_next_conduction_band_eV": 0.0, "hole_mass_mₑ": 17, "hole_masses_by_direction_mₑ": {"in the ab plane": 27, "along c": 9.7}, "hole_density_of_states_mass_mₑ": 10, "effective_density_of_valence_states_at_300_K_per_cm3": 8.2e+20, "valence_top_at": "M", "distance_to_the_next_valence_band_eV": 0.1}, "ground_state": {"method": "r²SCAN", "program": "dft", "energy_above_hull_meV_per_atom": 19, "magnetic_order": "none"}, "notes_on_the_results": {"notes": ["The remaining notes are on the crystal's structure and ground state.", "The crystal lies 19 meV per atom above another structure of this formula, one built by analogy with a form of Cs₂BiF₅, in space group Pnma."], "on_the_method": {"known_error": "We have no test on bands as narrow as its electrons' and holes', whose masses depend strongly on the functional, and whose real carriers often hop as small polarons."}}, "run_times": {"this_property": ["r²SCAN single point with band energies, 3 runs (8 atoms, 48 k-points): from 6 s (bands at 40 k-points) to 11 s (bands at 152 k-points) on 4 vCPUs (AMD EPYC), summing to 23 s.", "r²SCAN single point with band energies, 3 runs (8 atoms, 48 k-points): from 4 s (bands at 172 k-points) to 24 s (bands at 320 k-points) on 16 vCPUs, summing to 36 s.", "BoltzTraP2, band interpolation and Boltzmann transport (8 atoms, 11 bands, 346 irreducible k-points): 15 s on 4 vCPUs (AMD EPYC).", "Together these used 12 vCPU-minutes."]}}